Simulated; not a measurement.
{"formula": "Sc2Hf2Sn2N", "space_group": "I4/mmm", "property": "optical response and colour of a metal", "method": {"name": "r²SCAN", "program": "dft", "known_error": "In our tests on 21 metals, its reflectance near 633 nm missed the measured one by 4 percentage points in the median, but by 19 to 28 in copper, TiN and AuAl₂, and in an earlier test by 38 in VN."}, "notes": ["The spectrum is that of independent particles, without local fields or spin–orbit coupling. The free electrons' damping isn't calculated, but taken as 0.1 eV. The transitions between bands are smeared by 0.1 eV, and their lifetimes, which would smooth peaks and dips, are left out.", "A reflectance is a flat surface's at normal incidence, and the colour is that of its mirror reflection in daylight. They and ε are means over polarisations. The film is free-standing and has that mean ε, and the sunlight is AM1.5G. The sphere is far smaller than the wavelength, and a value for a range is a mean over photon energy. The dip is the lowest clear local minimum from 390 to 750 nm, and its place is only rough.", "The lowest plasmon is taken as the first energy at which ε₁ rises through zero with an ε₂ under 2, or under 5 if that zero is sharp. The strongest peak of energy loss can lie far higher. Over 8 eV ε₁ often grazes zero, so the plasmon can be many eV wide, and another zero could have counted. Its energy hasn't been tested against measurement."], "structure": {"cell": {"a": 4.353, "c": 15.077}, "sites": [["Sc", "4e", 0, 0, 0.1557], ["Hf", "4c", 0, 0.5, 0], ["Sn", "4e", 0, 0, 0.3549], ["N", "2a", 0, 0, 0]], "relaxed_in": "r²SCAN", "starting_structure": "a calculated one from the Alexandria database"}, "values": {"unscreened_plasma_energy_of_free_electrons_eV": 2.85, "least_unscreened_plasma_energy_over_polarisations_eV": 2.7, "polarisation_of_plasmon_and_onset": "none, as they are those of the mean ε", "lowest_plasmon_eV": 15.24, "interband_onset_eV": null, "reflectance_percent": {"450 nm": 45, "550 nm": 49, "633 nm": 46, "650 nm": 45}, "permittivity_at_633_nm": {"ε1": 6.2, "ε2": 16}, "dip_in_reflectance": {"wavelength_nm": 690, "reflectance_percent": 45}, "interband_ε2": {"0.5 eV": 38, "0.75 eV": 23, "1 eV": 31, "1.25 eV": 23, "1.5 eV": 17, "2 eV": 16, "3 eV": 12, "5 eV": 8.9}, "colour_CIELAB": {"L*": 75, "a*": -3, "b*": 3, "C*": 4}, "sunlight_absorbed_by_an_opaque_piece_percent": 50, "daylight_through_a_10_nm_film_percent": 27, "width_of_hyperbolic_range_eV": 0.0, "absorption_of_a_small_sphere_in_water_um2_per_um3": {"400 to 700 nm": 16, "700 to 1350 nm": 6.2}, "mean_interband_ε2_from_800_to_2500_nm": 25}, "ground_state": {"method": "r²SCAN", "program": "dft", "energy_above_hull_meV_per_atom": 66, "magnetic_order": "none"}, "notes_on_the_results": {"notes": ["The free electrons' plasma energy is 2.85 eV (2.9 across c and 2.7 along c). The mean ε₁ first rises through zero at 0.71 eV, but with an ε₂ of 25 that is too damped to count as a plasmon. The lowest zero that is sharp, or has little loss, is the plasmon at 15.24 eV.", "Up to 8 eV, the mean ε₂ of the transitions between bands has a local peak of 11 at 5.6 eV. It is already over 1 at 0.3 eV, the lowest energy that is looked at, so no onset is given. A clear window, in which it stays under 1 just above the plasmon, is looked for only where the plasmon lies under 5 eV.", "Between 0.5 and 5 eV, a small sphere of it in water absorbs with its most prominent peak at 4.72 eV, where its cross-section for each volume is 50 μm² per μm³ and ε is −0.76 + 7.9i for the polarisation that absorbs most. The sphere's plasmon needs ε₁ near −3.5 and a small ε₂.", "From 3.97 eV to 4.81 eV, ε₁ is negative for one polarisation and positive for another, and that is the widest of several such stretches. But to count as hyperbolic it has to be larger in size than ε₂ in both, and no such range is 0.05 eV wide. Within that stretch it comes nearest at 4.08 eV, where ε is −1.6 + 11i across c and 1.5 + 7.4i along c."]}, "run_times": {"this_property": ["r²SCAN single point with independent-particle optics (7 atoms, 400 k-points, 200-point k-mesh for the optics, 117 bands, k·p interpolation between the k-points): 50 s on 4 vCPUs (AMD EPYC)."]}}